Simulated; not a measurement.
{"formula": "Rb2NbCl5F", "space_group": "I4mm", "property": "magnetic ground state among collinear orders", "method": {"name": "r²SCAN+rVV10", "program": "dft", "known_error": "On insulators without a U in our tests, it told rightly whether a magnet has a net moment or is an antiferromagnet in 124 of 135, missed measured ordered moments by 0.4 μB on average, and gave an order to 9 of 22 that really have none. Its competing phases and elements may have used any of our builds. Put on one zero, their energies agreed within 0.13 meV per atom in nine of ten, but about one magnetic run in fifty ended in another state."}, "notes": ["The moments are spins alone, and a site's is that within a sphere whose radius is about 0.4 of its atom's shortest bond. That holds only a third to three quarters of a 4d or 5d ion's spin.", "Without a U, the gap in r²SCAN+rVV10 of a compound with moments on an open d shell can be several times too narrow."], "caution": "Some of these results are doubtful; see the notes after them.", "values": {"magnetic_order": "antiferromagnetic", "kind_of_order_is_decided_in_this_method": true, "net_moment_μB_per_formula_unit": 0.0, "site_moments_μB": {"Nb": [0.41, -0.41]}, "list_of_orders": [{"order": "the ground state's order (spins opposed in half of the Nb–Nb pairs at 6.88 Å and all at 7.22 Å)", "energy_meV_per_magnetic_atom": -4.4}, {"order": "spins opposed in half of the Nb–Nb pairs at 6.88 Å and half at 7.22 Å", "energy_meV_per_magnetic_atom": -2.2}, {"order": "parallel spins", "energy_meV_per_magnetic_atom": 0}, {"order": "spins opposed in all of the Nb–Nb pairs at 6.88 Å and none at 7.22 Å", "energy_meV_per_magnetic_atom": 0.1}]}, "structure": {"cell": {"a": 7.217, "c": 9.234}, "sites": [["Rb", "4b", 0, 0.5, 0], ["Nb", "2a", 0, 0, 0.2509], ["Cl", "2a", 0, 0, 0.9931], ["Cl", "8c", 0.2401, 0.2401, 0.2498], ["F", "2a", 0, 0, 0.4561]], "relaxed_in": "r²SCAN+rVV10", "starting_structure": "a calculated one from the Alexandria database"}, "ground_state": {"method": "r²SCAN+rVV10", "program": "dft", "energy_above_hull_meV_per_atom": 7}, "notes_on_the_results": {"notes": ["By their coarse meshes of k-points, the list's energies can be several meV off.", "Spins are opposed in half of the Nb–Nb pairs at 6.88 Å and in all at 7.22 Å. The spins form alternating (110) layers, 5.1 Å apart. With its spins parallel, the net moment is 1.00 μB per formula unit, which counts the spin outside the spheres too.", "This is the lowest state found from five collinear starts. The list's distances and energies, per Nb, are from rougher runs with fewer k-points, on the structure relaxed from parallel spins. With the full k-points, and relaxed only where that promised a gain, this state lies 4.4 meV per Nb below parallel spins. Relaxing this order promised next to no gain, so its structure is the one to which the parallel start relaxed. The list leaves out the state without moments, which lies at +405."]}}